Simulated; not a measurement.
{"fragment": "O2", "formula": "O2", "covered_by": "CH2CHCH2*, 3 in the cell, or 2.9 a nm²", "face": "Ir(111)", "about": "Part of a network of reactions for the thermal atomic layer deposition of Ir on itself. The slab was cut from the crystal at rev-vdW-DF2's lattice (a = 3.859 Å), and is 11.1 Å thick, with its lowest 67% of atoms held. In rev-vdW-DF2's tests of this slab with Cl, CO and an adatom, a finer k-mesh than the energies' moved an energy of adsorption by up to 0.02 eV (1.0%), a wider cell (where the site was the same) by 0.05 eV (2.3%), and more held layers by 0.06 eV (2.9%), where the percentages are of those energies' mean size.", "method": "Plane-wave PAW DFT in our DFT code. rev-vdW-DF2 made the structures and vibrations, from starts that learned potentials proposed, and r²SCAN+rVV10, optB88-vdW and RPBE are single points on those structures. optB88-vdW is close kin to rev-vdW-DF2, so their agreement shows little. RPBE has no dispersion, so it binds large fragments too weakly, to the slab and to each other. A star marks what is adsorbed. Energies are electronic, with no zero-point energy unless they say so. PET-MAD ran with D3 dispersion. The slab is Ir96, with its lowest 64 atoms held, in a cell of 1.03 nm² by 27.5 Å, with a dipole correction. Its k-mesh is 2×2 shifted for structures and 3×3 shifted for energies, which are extrapolated from a Gaussian smearing of 0.2 eV. Each energy had a search for lower electronic states. rev-vdW-DF2's also tested for a magnet, and the other methods have spin only where it found one. In a bond or a structure the slab's atoms are marked (s) and the layer's (l), and z is from the slab's highest atom under the layer alone. Atoms count as bonded within 1.22 times the sum of their covalent radii plus 0.1 Å, and hollows of different stacking aren't told apart. Wavenumbers are with the slab held still, so by the reduced mass the stretch of a bond to one of its atoms is too low, by up to about half where that atom is much the lighter. The layer is held still too, so the stretch of a heavy atom's bond to one of its light atoms can be several times too low. The layer's copies are spectators, and whatever the equation names is added to them. Every structure has that same count, which stay whole on the slab but are arranged anew, and its energy is taken against the layer alone, as its own search arranged it, which needn't be the lowest way. What is added can squeeze the spectators into the rest of a small cell, which can cost more than on a wide face at this coverage. Only a metal atom that is added, bare or in a complex, may bond to spectators, and not if one of its ligands is their like. Any other bond to one counts as another species, and so as another step. Whether such a layer would form, or last at a process's temperature, isn't tested here.", "the_layer_alone_in_rev-vdW-DF2": {"copies_by_their_bonds": {"C to 1 Ir (×3)": 3}}, "known_errors": ["Against 9 binding energies of H, O and small molecules on Ru, Rh and Ir, derived from measurements, the mean absolute error was 0.33 eV (29% of the mean size) in rev-vdW-DF2, 0.49 (43%) in r²SCAN+rVV10, 0.33 (29%) in optB88-vdW and 0.29 (25%) in RPBE. In rev-vdW-DF2, all of them were too strong. RPBE's error is mostly that of NH₃ and two alkanes, which it binds too weakly or not at all. In rev-vdW-DF2, 7 differences between them of over 0.2 eV (0.61 on average) were 25% off, and 100% had the right sign. So rev-vdW-DF2 missed our pass mark (0.2 eV and 25%, with differences under 50% off and 85% right in sign). Trends between faces are barely tested. No measured case had a halogen, a precursor or a large ligand, or was on Mo or a compound.", "That check is of clean faces. Among spectators only two values were checked, water's binding among O on Ru and CO's barrier to burning among O on Rh (with 0.44 of a layer, against the measured 0.5), and the mean absolute error was 0.18 eV (20% of the mean size) in rev-vdW-DF2, 0.33 (37%) in r²SCAN+rVV10, 0.18 (21%) in optB88-vdW and 0.27 (30%) in RPBE. These are too few for a pass.", "A lower arrangement may exist. A fragment that is no step's reactant has seldom had such a start.", "Of 161 random states and tops on covered faces, a search twice as long from another seed found one lower by over 0.1 eV for 29 (18%), by 1.12 eV at most, and only a higher one for 25. It found one for 1 of the 2 that had none.", "In 14 random cases with no spin in the narrower cells, VASP's r²SCAN+rVV10 gave the saddles' heights over their two ends within 0.008 eV of this program's on average (1.0% of their mean size), and 0.04 eV at worst."], "search": "The learned potential PET-MAD relaxed 56 starts, and then 32 changes to the lowest. The starts brought the free molecule down onto the layer or into a hole in it, or took its poses from the clean face, so a lower form may lie behind a barrier. Some were set aside, as it bonded to a spectator (6 starts); a spectator broke up (1 start). Another learned potential relaxed the lowest again. DFT relaxed 5 of the proposed structures.", "reaction": "O2(g) → O2*", "its_energy_eV": {"covered": {"rev-vdW-DF2": -1.83, "r²SCAN+rVV10": -1.82, "optB88-vdW": -1.85, "RPBE": -0.84, "range": "1.01 eV, 64% of their mean size (0.03 eV without RPBE)", "signs": "agree"}, "clean": {"rev-vdW-DF2": -1.59, "r²SCAN+rVV10": -1.55, "optB88-vdW": -1.61, "RPBE": -0.87}}, "rise_from_the_clean_face_eV": {"rev-vdW-DF2": -0.23, "r²SCAN+rVV10": -0.27, "optB88-vdW": -0.25, "RPBE": 0.03, "range": "0.30 eV, 154% of their mean size (0.04 eV without RPBE)", "signs": "too near zero to tell"}, "in_rev-vdW-DF2": {"bonded": "O to 1 Ir (×2)", "bonded_on_the_clean_face": "O to 1 Ir (×2)", "bonds_to_the_slab_Å": {"O1–Ir(s)": [1.98], "O2–Ir(s)": [1.99]}, "own_bonds_Å": {"O1–O2": 1.44}, "bader_charge_e": -0.82, "bader_charges_e": {"O1": -0.41, "O2": -0.42}, "work_function_eV": {"the_layer_alone": 4.14, "with_it": 4.4}, "wavenumbers_cm-1": "159 209 272 427 564 635", "to_the_nearest_spectators_Å": ["O1–H(l) 2.22", "O2–H(l) 2.27", "O1–H(l) 2.71"], "structure_Å": "O1 0.00 0.00 1.74; O2 -0.80 1.20 1.72; Ir(s) 0.29 -0.56 -0.14; Ir(s) -1.06 1.74 -0.17; H(l) -0.92 -1.90 2.41; H(l) 0.04 3.22 2.35; H(l) 2.63 0.16 2.37"}, "run_times": ["a search for a fragment's layers with the learned potential PET-MAD (152 atoms): 3,305 s on 16 vCPUs (AMD EPYC).", "anneals by molecular dynamics, and relaxations with a learned potential, and not DFT (120 atoms): 92 s on one shared H100.", "relaxations with a learned potential, and not DFT, 2 runs (120 to 122 atoms): 1 to 2 s each on one shared H100.", "rev-vdW-DF2 relaxation of a slab in our DFT code, 10 runs (120 to 122 atoms): 122 to 530 s each on 16 vCPUs (AMD EPYC, Intel Xeon).", "rev-vdW-DF2 single point on a slab in our DFT code, with a search for lower electronic states, 4 runs (120 to 122 atoms): 62 to 816 s each on 16 vCPUs (AMD EPYC).", "a search for a fragment's poses with the learned potential PET-MAD (98 atoms): 191 s on 16 vCPUs (AMD EPYC).", "a search for a fragment's poses among spectators with the learned potential PET-MAD (122 atoms): 375 s on 16 vCPUs (AMD EPYC).", "r²SCAN+rVV10 single point on a slab in our DFT code, with a search for lower electronic states, 2 runs (120 to 122 atoms): 332 to 422 s each on 16 vCPUs (AMD EPYC).", "optB88-vdW single point on a slab in our DFT code, with a search for lower electronic states, 2 runs (120 to 122 atoms): 81 to 107 s each on 16 vCPUs (AMD EPYC).", "RPBE single point on a slab in our DFT code, with a search for lower electronic states, 2 runs (120 to 122 atoms): 95 to 177 s each on 16 vCPUs (AMD EPYC, Intel Xeon).", "rev-vdW-DF2 force constants of an adsorbate by finite differences in our DFT code (122 atoms): 357 s on 16 vCPUs (AMD EPYC)."]}